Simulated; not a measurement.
{"formula": "Co2(SO4)3", "space_group": "R-3c", "property": "phonon spectrum", "method": {"name": "harmonic phonons by finite displacements in r²SCAN+U", "program": "Our DFT code for the forces and phonopy 4.13 for the interpolation, with our own scripts for the force constants and sums", "known_error": "In our tests of r²SCAN, 11 of 136 crystals with a measured structure had an imaginary mode, and in 7 crystals whose lowest mode was at 20i to 73i cm⁻¹, VASP's lay within 9 cm⁻¹ of it."}, "notes": ["The force constants are from frozen waves at 4 distinct wavevectors, on a superlattice that is at least 17 Å across.", "The LO–TO splitting is from Born charges and ε∞ found by perturbation theory in our DFT code with PBEsol+U, on the crystal as relaxed in PBEsol+U, with a U of 3.32 eV on Co, so the longitudinal modes and the highest frequency are less sure than the rest.", "The optical frequencies at Γ are without the shift of the longitudinal modes.", "The zone's boundary is listed only where a wave doubles the cell.", "The dispersion's lines are in the reciprocal axes of the conventional cell, and run from Γ up to the wave that doubles the primitive cell. A point with * is interpolated, which is least sure for the lowest branches, and can make a real mode imaginary. At ζ = 0 the longitudinal modes have their shift for that direction. Only the lowest and the highest modes are listed, and … stands for the rest.", "A negative frequency is an imaginary one.", "Wavevectors q are in the reciprocal axes of the conventional cell.", "The remaining notes are on the crystal's structure and ground state.", "In our tests on oxides, the gap in r²SCAN with a U missed measured ones by 0.5 eV on average, and was about as often too wide as too narrow.", "r²SCAN+U can choose the wrong magnetic order, or give one to a crystal that really has none."], "caution": "Some of these results are doubtful; see the notes after them.", "values": {"has_imaginary_modes": true, "most_imaginary_frequency_cm-1": -173, "most_imaginary_at": "q = (0, 1/2, 1)", "highest_frequency_cm-1": 1252, "optical_frequencies_at_gamma_cm-1": [-165, -165, -125, -125, 29, 41, 41, 70, 70, 109, 109, 110, 115, 126, 137, 138, 138, 145, 152, 152, 164, 164, 178, 178, 178, 178, 186, 193, 193, 195, 195, 195, 235, 235, 245, 260, 267, 267, 277, 277, 285, 302, 313, 313, 323, 391, 391, 419, 419, 426, 426, 426, 431, 447, 447, 457, 461, 545, 545, 547, 547, 565, 571, 576, 576, 576, 576, 585, 588, 629, 629, 639, 654, 654, 666, 927, 927, 951, 951, 1014, 1014, 1050, 1050, 1062, 1062, 1066, 1066, 1066, 1068, 1074, 1080, 1088, 1088, 1089, 1089, 1100, 1220, 1221, 1222], "highest_longitudinal_frequency_at_gamma_cm-1": 1252, "frequencies_at_zone_boundary_cm-1": {"q = (0, 1/2, 1)": [-173, -97, -93, 9, 16, 59, 60, 68, 73, 78, 81, 91, 94, 96, 110, 111, 114, 117, 119, 128, 140, 147, 153, 156, 170, 173, 177, 180, 183, 193, 198, 198, 203, 218, 225, 226, 241, 250, 259, 270, 276, 284, 288, 293, 298, 302, 308, 318, 395, 399, 404, 419, 433, 433, 437, 438, 441, 443, 452, 453, 547, 551, 555, 559, 564, 571, 572, 573, 574, 576, 581, 582, 632, 643, 648, 649, 653, 653, 935, 946, 956, 962, 1002, 1048, 1054, 1056, 1061, 1063, 1065, 1067, 1069, 1073, 1076, 1078, 1078, 1083, 1084, 1096, 1189, 1218, 1227, 1245], "q = (1/2, 0, 1/2)": [-101, -101, -37, -37, 32, 32, 57, 57, 65, 65, 92, 92, 98, 98, 111, 111, 132, 132, 143, 143, 156, 156, 164, 164, 171, 171, 181, 181, 185, 185, 193, 193, 211, 211, 218, 218, 241, 241, 247, 247, 262, 262, 269, 269, 305, 305, 317, 317, 396, 396, 421, 421, 427, 427, 439, 439, 443, 443, 451, 451, 549, 549, 562, 562, 564, 564, 570, 570, 579, 579, 580, 580, 640, 640, 646, 646, 655, 655, 948, 948, 981, 981, 1011, 1011, 1024, 1024, 1058, 1058, 1062, 1062, 1068, 1068, 1082, 1082, 1091, 1091, 1095, 1095, 1211, 1211, 1229, 1229], "q = (0, 0, 3/2)": [-77, -77, -77, -77, 44, 44, 44, 44, 58, 58, 92, 92, 106, 106, 106, 106, 125, 125, 125, 125, 145, 145, 171, 171, 177, 177, 177, 177, 185, 185, 202, 202, 202, 202, 224, 224, 247, 247, 247, 247, 257, 257, 271, 271, 271, 271, 362, 362, 401, 401, 401, 401, 432, 432, 441, 441, 441, 441, 457, 457, 550, 550, 550, 550, 568, 568, 571, 571, 571, 571, 587, 587, 642, 642, 642, 642, 659, 659, 948, 948, 948, 948, 1027, 1027, 1027, 1027, 1059, 1059, 1059, 1059, 1069, 1069, 1084, 1084, 1091, 1091, 1091, 1091, 1196, 1196, 1248, 1248]}, "dispersion_cm-1": {"(ζ, 0, 0)": {"ζ = 0": [-165, -164, -125, -125, 0, 0, 0, 29, 41, 41, 70, 71, 109, 109, 110, 115, 126, 137, 138, 138, 145, "…", 1100, 1186, 1220, 1221, 1222], "ζ = 3/4*": [-145, -66, -41, -15, 22, 26, 50, 55, 70, 73, 78, 85, 91, 102, 112, "…", 1096, 1189, 1211, 1236, 1244], "ζ = 3/2": [-173, -97, -93, 9, 16, 59, 60, 68, 73, 78, 81, 91, 94, 96, 109, "…", 1096, 1189, 1218, 1227, 1245]}, "(ζ, ζ, 0)": {"ζ = 0": [-165, -164, -125, -125, 0, 0, 0, 29, 41, 41, 70, 71, 109, 109, 110, 115, 126, 137, 138, 138, 145, "…", 1100, 1186, 1220, 1221, 1222], "ζ = 1/3*": [-131, -99, -60, -48, 27, 42, 51, 56, 63, 71, 72, 85, 87, 107, 111, "…", 1095, 1202, 1218, 1226, 1238], "ζ = 1/2": [-173, -97, -93, 9, 16, 59, 60, 68, 73, 78, 81, 91, 94, 96, 109, "…", 1096, 1189, 1218, 1227, 1245]}, "(0, 0, ζ)": {"ζ = 0": [-165, -165, -125, -125, 0, 0, 0, 29, 41, 41, 70, 70, 109, 109, 110, 115, 126, 137, 138, 138, 149, 152, 152, 164, 164, "…", 1100, 1162, 1220, 1221, 1252], "ζ = 3/4*": [-127, -127, -106, -106, -20, -20, 42, 42, 49, 49, 85, 85, 101, 107, 110, 110, 124, 129, 129, 150, 150, 150, 157, "…", 1096, 1096, 1175, 1211, 1234, 1252], "ζ = 3/2": [-77, -77, -77, -77, 44, 44, 44, 44, 58, 58, 92, 92, 106, 106, 106, 106, 125, 125, 125, 125, 145, 145, 171, 171, 177, 177, 177, 177, 185, 185, 202, 202, 202, 202, 224, 224, 247, 247, 247, 247, 257, 257, 271, 271, 271, 271, "…", 1069, 1069, 1084, 1084, 1091, 1091, 1091, 1091, 1196, 1196, 1248, 1248]}}, "density_of_states": {"bin_width_cm-1": 100, "percent_of_modes": [9, 18, 13, 5, 10, 12, 6, 0, 0, 5, 15, 1, 3], "percent_imaginary": 4.2}, "mean_frequency_cm-1": null, "zero_point_energy_meV_per_atom": null, "vibrational_entropy_J_per_K_mol_atoms": null, "isochoric_heat_capacity_J_per_K_mol_atoms": null}, "structure": {"cell": {"a": 8.523, "c": 20.831}, "sites": [["Co", "12c", 0, 0, 0.1412], ["S", "18e", 0.2925, 0, 0.25], ["O", "36f", 0.009, 0.201, 0.1914], ["O", "36f", 0.0226, 0.193, 0.9167]], "relaxed_in": "r²SCAN+U (U = 2.3 eV on Co)", "starting_structure": "a calculated one from the Alexandria database"}, "ground_state": {"method": "r²SCAN+U", "program": "our DFT code", "energy_above_hull_meV_per_atom": 42, "magnetic_order": "antiferromagnetic", "kind_of_order_is_decided_in_this_method": false}, "notes_on_the_results": {"notes": ["There are imaginary modes at 4 of the 4 wavevectors that were calculated. The lowest calculated mode is 173i cm⁻¹ at q = (0, 1/2, 1). It has 93% of its kinetic energy on O. O moves furthest. So the crystal would distort at 0 K, unless zero-point motion prevents it. Heat can make such a structure stable, which harmonic phonons can't show.", "The sums over the modes don't count as values, since they need every mode to be real. With every imaginary mode, which is 4.2% of all, taken as a real one of the same size, the sums over the zone give a mean frequency of 486 cm⁻¹, a zero-point energy of 90.4 meV per atom, and at 298 K an entropy of 19.0 and a heat capacity of 16.3 J/(K·mol of atoms). The lowest gap in the spectrum runs from 375 to 389 cm⁻¹.", "The forces are those of its calculated antiferromagnetic order at 0 K.", "The remaining notes are on the crystal's structure and ground state.", "Another structure of this formula, one built by analogy with a form of Fe₂S₃O₁₂, in space group P-1, lies 13 meV per atom below the crystal."]}, "run_times": {"this_property": ["Our DFT code, r²SCAN+U single point, 80 runs (spin-polarised): from 30 s (34 atoms, 4×4×4 k-mesh) to 4.0 min (68 atoms, 32 k-points) on 16 vCPUs, summing to 3.3 h.", "Our DFT code, PBEsol+U single point, 2 runs (34 atoms, 3×3×3 k-mesh, spin-polarised): 26 to 29 s each on 4 vCPUs (AMD EPYC).", "Our DFT code, PBEsol+U single point, 2 runs (34 atoms, spin-polarised): 21 s (108 k-points) and 23 s (128 k-points) on 16 vCPUs (AMD EPYC).", "Our DFT code, PBEsol+U search for the lowest filling of the orbitals (34 atoms, 9 k-points, spin-polarised, light settings): 69 s on 4 vCPUs (AMD EPYC).", "Our DFT code, PBEsol+U relaxation (34 atoms, 50 k-points, spin-polarised, 8 steps): 30 s on 16 vCPUs (AMD EPYC).", "Our DFT code, PBEsol+U single point with band energies, 3 runs (34 atoms, 108 k-points, spin-polarised): from 25 s (bands at 7 k-points) to 44 s (bands at 51 k-points) on 16 vCPUs (AMD EPYC), summing to 96 s.", "Our DFT code, PBEsol+U DFPT permittivity and Born charges with their ground state (34 atoms, 108 k-points, further k-points of its own for the field's response, spin-polarised): 6.6 min on 16 vCPUs (AMD EPYC).", "phonopy, phonon spectrum and thermal properties from given force constants (34 atoms): 9 s on 4 vCPUs (Intel Xeon).", "phonopy, phonon density of states from given force constants (34 atoms): 4 s on 4 vCPUs (Intel Xeon).", "phonopy, phonon dispersion from given force constants (34 atoms): 3 s on 4 vCPUs (Intel Xeon).", "Together these used 56 vCPU-hours."]}}